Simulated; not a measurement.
{"material": "amorphous Al₇₆Ca₁₃Si₁₁ oxide", "family": "silicate glasses and oxynitrides", "design": {"base": "Al", "second": "Ca", "second_percent": 13, "third": "Si", "third_percent": 11, "fourth": null, "fourth_percent": 0, "nitrogen": 0}, "nominal_atomic_percent": {"Al": 30.52, "Ca": 5.22, "O": 59.84, "Si": 4.42}, "method": "One cell of this glass, which learned potentials quenched from the melt and DFT then relaxed. One cell's values scatter about the glass's. Springs kept the hot anions from pairing. So fast a quench leaves more disorder than a real glass has, and the composition may really crystallise or unmix. VASP then calculated the cells in r²SCAN+rVV10 at one k-point, without spin. A cell counts as relaxed if no force is over 0.15 eV/Å. A learned potential proposes how the ions follow a strain or a field, and directions in which it slides are pinned. That can leave one cell's modulus a fifth too high. The moduli are Voigt's averages, an upper bound. Neighbours are counted within 1.32 times the cation's usual distance to its three nearest anions, and their means are over the cations. The mean bond length averages each kind of bond's median. The formation energy is from the elements' crystals and molecules, whose runs had their own cutoff and k-meshes, with no correction. The electrons' responses are plain r²SCAN's. The spectrum is of independent electrons on a finer mesh, with the empty bands raised by HSE06's shift. Tauc's line is fitted where α is 30,000 to 200,000 per cm, and no gap is given where it ends well below the cells' lowest transitions. The index is at 633 nm, from ε∞ in a finite field, with that spectrum's dispersion.", "check_against_measurements": {"summary": "Against measurements on dense films and bulk glasses of oxides and oxynitrides, this method's mean error, and its root-mean-square error in a change, were: density 1% low and 5% (45 cases); Young's modulus 18% low and 21% (29 cases); index 1% high and 3% (34 cases); dielectric constant κ 3% low and 37% (76 cases); Tauc gap 13% low and 23% (31 cases, and 1 with no value). Over amorphous materials of all sorts, they were 1% high and 2% for 50 bond lengths, and 1% high and 13% for 53 coordination numbers. No formation energy or thermal conductivity was compared.", "properties": {"density": {"bar": "met", "least_change_taken_as_resolved": "12%"}, "Young's modulus": {"bar": "missed, with an error in a change of 21% (23% among films), against a bar of 11% and 64% for predicting no change", "least_change_taken_as_resolved": "26%"}, "refractive index": {"bar": "missed, with an error in a change of 4.1% among films, against a bar of 3.5% and 19% for predicting no change", "least_change_taken_as_resolved": "7%"}, "dielectric constant κ": {"bar": "missed, with an error in a change of 37% (45% among films), against a bar of 15% and 90% for predicting no change", "least_change_taken_as_resolved": "57%"}, "Tauc gap": {"bar": "missed, with an error in a change of 23%, against a bar of 9% and 39% for predicting no change", "least_change_taken_as_resolved": "26%"}, "mean bond length": {"bar": "missed, with an error in a change of 2.7% among films, against a bar of 2% and 22% for predicting no change", "least_change_taken_as_resolved": "4%"}, "mean coordination number": {"bar": "missed, with an error in a change of 13% (15% among films), against a bar of 10% and 69% for predicting no change", "least_change_taken_as_resolved": "17%"}}}, "atoms_in_the_cell": {"Al": 30, "Ca": 5, "O": 60, "Si": 5}, "density_g_per_cm3": 2.995, "youngs_modulus_gpa": 103.702, "mean_coordination": 4.625, "mean_bond_length_angstrom": 1.885, "formation_energy_ev_per_atom": -3.207, "static_dielectric_constant": 8.565, "refractive_index": 1.656, "tauc_gap_ev": 5.721, "bulk_modulus_gpa": 77.972, "shear_modulus_gpa": 40.561, "electronic_dielectric_constant": 2.7, "hse06_gap_between_levels_at_gamma_ev": 4.989, "failures": [], "structure_from_the_learned_potential": {"cubic_cell_side_angstrom": 10.632, "positions_angstrom": {"Al": [[7.181, 10.408, 0.198], [3.885, 6.922, 5.14], [2.461, 5.368, 10.244], [0.341, 4.76, 6.532], [2.695, 9.578, 9.953], [3.367, 1.551, 0.074], [8.539, 3.944, 5.042], [9.141, 2.436, 7.637], [0.524, 9.705, 1.321], [3.171, 4.847, 7.135], [9.201, 1.218, 1.69], [5.282, 6.632, 2.583], [0.964, 3.148, 1.053], [2.689, 7.366, 1.374], [4.401, 4.065, 4.489], [9.288, 4.299, 1.723], [3.8, 0.756, 7.652], [1.184, 3.693, 3.834], [0.347, 6.546, 3.84], [1.474, 2.782, 8.658], [9.749, 8.937, 5.549], [0.363, 0.651, 4.132], [1.894, 8.677, 3.764], [4.572, 9.798, 1.838], [7.125, 2.864, 3.145], [3.864, 2.183, 2.656], [10.374, 6.951, 0.394], [5.264, 5.701, 10.502], [3.756, 10.401, 4.781], [6.22, 8.59, 5.995]], "Ca": [[6.417, 5.09, 7.363], [7.458, 0.551, 4.921], [3.812, 7.669, 8.068], [9.951, 10.291, 9.01], [7.864, 7.711, 1.569]], "O": [[1.515, 3.816, 10.128], [6.674, 7.189, 3.551], [6.246, 6.176, 1.214], [3.435, 0.942, 6.017], [4.135, 0.442, 3.065], [7.9, 1.306, 2.834], [8.177, 0.866, 7.749], [4.523, 4.19, 6.239], [4.303, 8.028, 2.113], [1.685, 3.859, 7.259], [4.429, 5.751, 3.886], [6.289, 9.851, 1.531], [2.918, 3.326, 3.784], [10.571, 0.356, 2.391], [4.733, 2.346, 0.912], [9.873, 2.722, 0.99], [8.018, 8.226, 5.39], [1.836, 10.383, 4.298], [8.845, 0.214, 0.314], [3.735, 5.642, 0.811], [0.564, 4.338, 2.294], [8.538, 4.063, 3.287], [3.42, 5.386, 8.778], [7.206, 3.324, 1.337], [7.434, 8.838, 10.006], [2.344, 2.109, 1.422], [0.281, 2.348, 4.32], [5.332, 3.05, 3.373], [9.184, 5.749, 0.791], [1.104, 10.228, 10.353], [8.063, 6.955, 8.15], [5.585, 9.941, 5.15], [2.74, 6.313, 6.307], [5.758, 6.803, 9.16], [10.073, 8.332, 1.426], [1.346, 6.368, 0.487], [5.325, 7.099, 6.165], [7.558, 3.159, 8.145], [2.022, 9.054, 1.967], [2.945, 1.826, 8.988], [10.171, 7.75, 9.501], [3.246, 9.854, 8.309], [0.591, 5.071, 4.829], [9.602, 3.629, 6.435], [3.408, 8.552, 4.71], [3.082, 7.932, 10.248], [7.804, 5.526, 5.485], [0.398, 8.109, 4.698], [3.841, 10.523, 0.325], [5.736, 4.095, 9.872], [9.89, 8.722, 7.26], [9.664, 10.58, 5.083], [7.312, 2.741, 5.034], [10.463, 6.092, 7.443], [6.324, 8.946, 7.707], [10.586, 1.974, 8.478], [6.673, 1.486, 10.04], [1.89, 6.893, 3.079], [5.458, 1.317, 7.795], [9.224, 6.661, 3.561]], "Si": [[7.915, 6.8, 4.486], [9.682, 7.32, 8.058], [6.868, 1.679, 8.344], [6.128, 2.912, 0.252], [6.895, 7.929, 8.8]]}}, "structure_relaxed_by_dft": {"cubic_cell_side_angstrom": 10.537, "positions_angstrom": {"Al": [[7.139, 10.371, 0.155], [3.606, 6.756, 4.809], [2.367, 5.754, 10.168], [0.511, 4.777, 6.623], [2.684, 9.369, 9.88], [3.201, 1.407, 0.219], [8.965, 3.756, 4.897], [9.144, 2.504, 7.775], [0.473, 9.669, 1.363], [3.311, 4.755, 7.174], [9.127, 1.358, 1.652], [5.161, 6.31, 2.331], [0.963, 3.468, 1.136], [2.645, 7.282, 1.621], [4.407, 3.925, 4.563], [8.631, 4.302, 1.424], [3.798, 0.793, 7.66], [1.211, 3.587, 3.956], [0.455, 6.227, 3.618], [1.524, 2.857, 8.762], [9.566, 8.757, 5.396], [0.178, 0.697, 4.123], [1.748, 8.655, 3.934], [4.619, 9.673, 1.923], [7.095, 2.842, 3.269], [3.79, 2.127, 2.716], [10.165, 7.008, 0.447], [5.028, 5.678, 10.108], [3.709, 10.299, 4.794], [6.161, 8.353, 5.602]], "Ca": [[6.651, 5.011, 7.026], [7.307, 0.593, 5.096], [3.785, 7.672, 7.631], [9.917, 10.224, 8.929], [7.61, 7.699, 1.429]], "O": [[1.507, 4.074, 10.085], [6.664, 6.713, 3.308], [6.119, 6.123, 0.879], [3.44, 0.943, 6.017], [3.988, 0.384, 3.062], [7.824, 1.322, 2.808], [8.173, 0.933, 7.747], [4.648, 4.077, 6.288], [4.298, 7.923, 2.2], [1.826, 3.785, 7.298], [4.387, 5.489, 3.738], [6.3, 9.725, 1.496], [2.895, 3.116, 3.987], [10.483, 0.488, 2.359], [4.63, 2.218, 1.013], [9.788, 2.94, 1.055], [7.934, 8.01, 5.044], [1.661, 10.377, 4.376], [8.767, 0.399, 0.242], [3.661, 5.7, 0.915], [0.872, 4.518, 2.523], [8.432, 4.055, 3.16], [3.5, 5.462, 8.788], [7.053, 3.364, 1.268], [7.315, 8.894, 9.716], [2.228, 2.207, 1.479], [10.497, 2.441, 4.334], [5.316, 2.889, 3.459], [8.971, 5.753, 0.567], [1.173, 10.162, 10.335], [8.081, 6.867, 8.073], [5.521, 9.777, 4.863], [2.69, 6.039, 6.171], [5.676, 6.823, 8.835], [9.768, 8.447, 1.357], [1.2, 6.424, 0.827], [5.171, 6.947, 5.819], [7.543, 3.206, 8.248], [1.848, 8.869, 2.123], [2.952, 1.813, 9.039], [10.163, 7.824, 9.439], [3.314, 9.759, 8.295], [0.466, 4.938, 4.889], [9.674, 3.632, 6.586], [3.222, 8.524, 4.938], [2.858, 7.662, 10.079], [8.133, 5.407, 5.345], [0.293, 7.874, 4.586], [3.772, 10.286, 0.43], [5.46, 3.975, 9.738], [9.792, 8.623, 7.113], [9.441, 10.423, 5.002], [7.485, 2.778, 5.083], [0.069, 6.059, 7.625], [6.407, 8.821, 7.285], [0.027, 1.999, 8.628], [6.502, 1.466, 9.967], [2.166, 6.783, 3.399], [5.482, 1.315, 7.645], [9.276, 6.498, 3.207]], "Si": [[7.998, 6.527, 4.189], [9.683, 7.283, 8.02], [6.835, 1.726, 8.305], [5.916, 2.872, 0.245], [6.858, 7.905, 8.52]]}}, "run_times": ["melt and quench on the learned potential PET-MAD-S 1.6 (with VASP's single points, to correct its pressure), 6 runs (97 to 100 atoms): 5,249 to 7,150 s each on 4 vCPUs (AMD EPYC).", "r²SCAN+rVV10 relaxation in VASP, 6 runs (97 to 100 atoms): 255 to 456 s each on 16 vCPUs (AMD EPYC, Intel Xeon).", "r²SCAN response to a field in VASP, 4 runs (97 to 100 atoms): 816 to 1,364 s each on 16 vCPUs (AMD EPYC).", "r²SCAN+rVV10 force constants in VASP, 4 runs (97 to 100 atoms): 451 to 684 s each on 16 vCPUs (AMD EPYC, Intel Xeon).", "r²SCAN+rVV10 elastic constants in VASP, 6 runs (97 to 100 atoms): 676 to 1,178 s each on 16 vCPUs (AMD EPYC).", "HSE06 levels in VASP, 4 runs (97 to 100 atoms): 101 to 148 s each on 16 vCPUs (AMD EPYC).", "r²SCAN optical spectrum in VASP, 4 runs (97 to 100 atoms): 256 to 621 s each on 16 vCPUs (AMD EPYC)."]}